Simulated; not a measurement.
{"material": "amorphous Si₇₁P₁₉Sr₁₀ oxide", "family": "silicate glasses and oxynitrides", "design": {"base": "Si", "second": "P", "second_percent": 19, "third": "Sr", "third_percent": 10, "fourth": null, "fourth_percent": 0, "nitrogen": 0}, "nominal_atomic_percent": {"O": 66.61, "P": 6.34, "Si": 23.71, "Sr": 3.34}, "method": "One cell of this glass, which learned potentials quenched from the melt and DFT then relaxed. One cell's values scatter about the glass's. Springs kept the hot anions from pairing. So fast a quench leaves more disorder than a real glass has, and the composition may really crystallise or unmix. VASP then calculated the cells in r²SCAN+rVV10 at one k-point, without spin. A cell counts as relaxed if no force is over 0.15 eV/Å. A learned potential proposes how the ions follow a strain or a field, and directions in which it slides are pinned. That can leave one cell's modulus a fifth too high. The moduli are Voigt's averages, an upper bound. Neighbours are counted within 1.32 times the cation's usual distance to its three nearest anions, and their means are over the cations. The mean bond length averages each kind of bond's median. The formation energy is from the elements' crystals and molecules, whose runs had their own cutoff and k-meshes, with no correction. The electrons' responses are plain r²SCAN's. The spectrum is of independent electrons on a finer mesh, with the empty bands raised by HSE06's shift. Tauc's line is fitted where α is 30,000 to 200,000 per cm, and no gap is given where it ends well below the cells' lowest transitions. The index is at 633 nm, from ε∞ in a finite field, with that spectrum's dispersion.", "check_against_measurements": {"summary": "Against measurements on dense films and bulk glasses of oxides and oxynitrides, this method's mean error, and its root-mean-square error in a change, were: density 1% low and 5% (45 cases); Young's modulus 18% low and 21% (29 cases); index 1% high and 3% (34 cases); dielectric constant κ 3% low and 37% (76 cases); Tauc gap 13% low and 23% (31 cases, and 1 with no value). Over amorphous materials of all sorts, they were 1% high and 2% for 50 bond lengths, and 1% high and 13% for 53 coordination numbers. No formation energy or thermal conductivity was compared.", "properties": {"density": {"bar": "met", "least_change_taken_as_resolved": "12%"}, "Young's modulus": {"bar": "missed, with an error in a change of 21% (23% among films), against a bar of 11% and 64% for predicting no change", "least_change_taken_as_resolved": "26%"}, "refractive index": {"bar": "missed, with an error in a change of 4.1% among films, against a bar of 3.5% and 19% for predicting no change", "least_change_taken_as_resolved": "7%"}, "dielectric constant κ": {"bar": "missed, with an error in a change of 37% (45% among films), against a bar of 15% and 90% for predicting no change", "least_change_taken_as_resolved": "57%"}, "Tauc gap": {"bar": "missed, with an error in a change of 23%, against a bar of 9% and 39% for predicting no change", "least_change_taken_as_resolved": "26%"}, "mean bond length": {"bar": "missed, with an error in a change of 2.7% among films, against a bar of 2% and 22% for predicting no change", "least_change_taken_as_resolved": "4%"}, "mean coordination number": {"bar": "missed, with an error in a change of 13% (15% among films), against a bar of 10% and 69% for predicting no change", "least_change_taken_as_resolved": "17%"}}}, "atoms_in_the_cell": {"O": 64, "P": 6, "Si": 23, "Sr": 3}, "density_g_per_cm3": 2.442, "youngs_modulus_gpa": 60.36, "mean_coordination": 4.188, "mean_bond_length_angstrom": 1.724, "formation_energy_ev_per_atom": -2.878, "static_dielectric_constant": 4.59, "refractive_index": 1.488, "tauc_gap_ev": 7.041, "bulk_modulus_gpa": 39.223, "shear_modulus_gpa": 24.27, "electronic_dielectric_constant": 2.187, "hse06_gap_between_levels_at_gamma_ev": 4.866, "failures": [], "structure_from_the_learned_potential": {"cubic_cell_side_angstrom": 11.28, "positions_angstrom": {"O": [[5.111, 0.801, 1.361], [7.555, 9.866, 7.896], [3.701, 10.381, 11.153], [11.104, 4.669, 11.118], [1.723, 6.235, 4.109], [10.93, 0.33, 2.676], [9.797, 3.879, 5.75], [8.233, 7.176, 3.15], [10.928, 7.7, 3.355], [11.056, 2.591, 3.929], [2.866, 2.175, 2.051], [7.296, 1.054, 7.135], [9.947, 9.545, 4.67], [8.081, 6.873, 0.603], [0.535, 1.059, 7.71], [6.108, 9.962, 0.249], [2.011, 0.38, 9.72], [8.218, 9.177, 1.604], [3.413, 4.769, 2.858], [4.278, 3.888, 9.464], [4.132, 5.957, 5.13], [2.822, 2.308, 8.041], [8.785, 0.63, 9.191], [8.648, 3.439, 3.395], [3.265, 4.803, 7.255], [9.734, 10.955, 7.01], [0.843, 7.746, 8.446], [4.914, 6.785, 7.57], [10.537, 0.202, 11.193], [4.435, 9.746, 2.34], [0.838, 6.291, 1.617], [3.827, 7.384, 2.981], [9.542, 2.589, 10.705], [10.665, 5.142, 3.502], [8.088, 0.346, 0.384], [0.246, 0.47, 5.239], [5.016, 6.17, 10.196], [1.7, 6.441, 10.506], [8.196, 7.494, 8.539], [6.951, 1.425, 2.815], [7.843, 3.629, 7.334], [0.257, 2.277, 1.015], [6.863, 2.604, 5.133], [5.148, 3.053, 2.479], [8.179, 9.359, 10.231], [1.021, 9.873, 6.998], [0.766, 2.691, 9.694], [0.066, 7.819, 5.799], [5.805, 8.641, 4.42], [9.767, 5.011, 7.973], [1.232, 9.438, 4.204], [6.651, 4.282, 10.221], [2.263, 4.22, 0.654], [1.443, 9.159, 10.554], [2.565, 7.463, 6.616], [6.139, 7.78, 1.885], [5.991, 8.486, 9.259], [3.395, 8.032, 9.311], [4.734, 0.908, 3.888], [8.209, 5.794, 6.056], [8.971, 1.055, 4.419], [4.679, 4.297, 0.554], [5.277, 2.9, 7.228], [1.518, 11.1, 1.023]], "P": [[11.204, 8.759, 4.464], [7.71, 7.626, 1.841], [5.227, 4.612, 10.476], [7.509, 8.719, 8.983], [8.915, 4.707, 6.788], [5.367, 1.582, 2.718]], "Si": [[1.16, 8.225, 6.933], [7.682, 10.058, 0.369], [7.841, 2.145, 3.946], [0.051, 11.157, 6.741], [3.304, 6.068, 3.733], [1.832, 7.826, 9.727], [9.201, 0.99, 10.681], [10.553, 1.055, 4.087], [3.679, 6.265, 6.626], [6.779, 2.556, 6.73], [3.521, 3.598, 1.726], [2.144, 10.572, 10.888], [5.106, 8.381, 3.051], [10.043, 3.838, 4.132], [4.826, 10.534, 0.991], [11.117, 3.059, 10.949], [4.823, 7.336, 9.086], [1.25, 5.387, 0.364], [8.367, 0.043, 7.771], [1.568, 1.622, 8.797], [0.157, 0.68, 1.187], [0.431, 6.3, 3.159], [3.93, 3.482, 7.931]], "Sr": [[8.747, 5.457, 10.107], [7.912, 8.082, 5.325], [2.523, 0.183, 3.454]]}}, "structure_relaxed_by_dft": {"cubic_cell_side_angstrom": 11.294, "positions_angstrom": {"O": [[5.129, 0.802, 1.331], [7.608, 9.856, 7.909], [3.724, 10.378, 11.16], [11.087, 4.672, 11.128], [1.73, 6.263, 4.115], [10.964, 0.336, 2.669], [9.78, 3.82, 5.801], [8.239, 7.146, 3.148], [10.947, 7.732, 3.367], [11.052, 2.604, 3.928], [2.876, 2.179, 2.013], [7.285, 1.04, 7.168], [9.95, 9.556, 4.691], [8.075, 6.853, 0.604], [0.559, 1.069, 7.709], [6.137, 9.966, 0.258], [2.044, 0.404, 9.731], [8.245, 9.145, 1.606], [3.396, 4.761, 2.873], [4.309, 3.931, 9.466], [4.143, 5.981, 5.118], [2.822, 2.35, 8.067], [8.782, 0.608, 9.219], [8.647, 3.469, 3.423], [3.288, 4.839, 7.26], [9.752, 11.003, 7.021], [0.862, 7.75, 8.449], [4.938, 6.821, 7.554], [10.581, 0.203, 11.187], [4.469, 9.762, 2.344], [0.771, 6.261, 1.647], [3.833, 7.386, 2.952], [9.543, 2.578, 10.725], [10.662, 5.182, 3.628], [8.139, 0.311, 0.412], [0.233, 0.479, 5.238], [5.164, 6.179, 10.156], [1.657, 6.471, 10.556], [8.172, 7.472, 8.571], [6.948, 1.476, 2.783], [7.822, 3.619, 7.366], [0.247, 2.285, 1.016], [6.87, 2.581, 5.148], [5.153, 3.08, 2.378], [8.194, 9.353, 10.245], [1.016, 9.892, 7.004], [0.751, 2.697, 9.704], [0.072, 7.837, 5.803], [5.814, 8.623, 4.424], [9.761, 4.976, 8.016], [1.216, 9.475, 4.214], [6.652, 4.191, 10.332], [2.223, 4.228, 0.659], [1.461, 9.191, 10.538], [2.583, 7.499, 6.61], [6.155, 7.779, 1.885], [5.997, 8.537, 9.252], [3.413, 7.983, 9.35], [4.742, 0.973, 3.846], [8.23, 5.759, 6.087], [8.973, 1.057, 4.381], [4.607, 4.426, 0.537], [5.267, 2.899, 7.23], [1.542, 11.125, 1.012]], "P": [[11.211, 8.786, 4.477], [7.72, 7.605, 1.843], [5.248, 4.628, 10.498], [7.524, 8.722, 8.998], [8.916, 4.671, 6.832], [5.369, 1.619, 2.662]], "Si": [[1.169, 8.245, 6.936], [7.713, 10.042, 0.378], [7.839, 2.157, 3.939], [0.054, 11.185, 6.744], [3.305, 6.079, 3.724], [1.837, 7.831, 9.744], [9.221, 0.973, 10.699], [10.563, 1.059, 4.075], [3.695, 6.299, 6.617], [6.772, 2.54, 6.747], [3.51, 3.624, 1.703], [2.17, 10.598, 10.89], [5.117, 8.38, 3.047], [10.04, 3.845, 4.184], [4.848, 10.541, 0.985], [11.117, 3.061, 10.96], [4.862, 7.353, 9.08], [1.207, 5.395, 0.376], [8.379, 0.039, 7.786], [1.573, 1.641, 8.808], [0.177, 0.685, 1.178], [0.411, 6.314, 3.199], [3.937, 3.512, 7.942]], "Sr": [[8.719, 5.417, 10.137], [7.924, 8.022, 5.331], [2.536, 0.21, 3.458]]}}, "run_times": ["melt and quench on the learned potential PET-MAD-S 1.6 (with VASP's single points, to correct its pressure), 6 runs (96 to 99 atoms): 5,105 to 5,728 s each on 4 vCPUs (AMD EPYC).", "r²SCAN+rVV10 relaxation in VASP, 6 runs (96 to 99 atoms): 300 to 1,706 s each on 16 vCPUs (AMD EPYC, Intel Xeon).", "r²SCAN response to a field in VASP, 4 runs (96 to 99 atoms): 1,014 to 1,768 s each on 16 vCPUs (AMD EPYC, Intel Xeon).", "r²SCAN response to a field in VASP (again, by damped steps, as the Born charges had missed their sum rule), 2 runs (96 to 99 atoms): 2,434 to 2,601 s each on 16 vCPUs (AMD EPYC).", "r²SCAN+rVV10 force constants in VASP, 4 runs (96 to 99 atoms): 698 to 937 s each on 16 vCPUs (AMD EPYC, Intel Xeon).", "r²SCAN+rVV10 elastic constants in VASP, 6 runs (96 to 99 atoms): 814 to 1,401 s each on 16 vCPUs (AMD EPYC, Intel Xeon).", "HSE06 levels in VASP, 4 runs (96 to 99 atoms): 131 to 195 s each on 16 vCPUs (AMD EPYC, Intel Xeon).", "r²SCAN optical spectrum in VASP, 4 runs (96 to 99 atoms): 358 to 763 s each on 16 vCPUs (AMD EPYC, Intel Xeon)."]}